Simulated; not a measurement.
{"formula": "LuRuB4", "space_group": "Pbam", "property": "Mössbauer parameters", "of": {"nucleus": "99Ru"}, "method": {"name": "r²SCAN", "program": "dft", "known_error": "In our tests its isomer shifts missed 11 measured ones by 0.06 mm/s on average, of a range of 1.9."}, "notes": ["The parameters are for atoms at rest. Velocities are for the γ ray of 89.4 keV. The coupling is eQVzz, for the excited level's tabulated quadrupole moment Q of +231 mb (Stone, IAEA, INDC(NDS)-0833, 2021).", "The isomer shift is against Ru metal, from the density at the nucleus by a straight line that is fitted to the measured shifts of 11 sites. Four of those are complex ions, which we calculated in salts of our own choice. We haven't compared this nucleus's calculated couplings with measured ones.", "Spin–orbit coupling is left out, which can move the gradients at and beside Lu. In our tests it moved some heavy elements' by next to nothing, and Bi's in Bi₂Se₃ by over half."], "values": {"sites": {"Ru": {"isomer_shift_mm_per_s": -0.23, "quadrupole_coupling_mm_per_s": 0.38, "Vzz_1e21_V_per_m2": 4.95, "asymmetry": 0.55, "Vzz_axis": "along c"}}}, "structure": {"cell": {"a": 5.894, "b": 11.392, "c": 3.5}, "sites": [["Lu", "4g", 0.1292, 0.1499, 0], ["Ru", "4g", 0.1412, 0.4069, 0], ["B", "4h", 0.0234, 0.6928, 0.5], ["B", "4h", 0.1131, 0.5475, 0.5], ["B", "4h", 0.1349, 0.9703, 0.5], ["B", "4h", 0.2085, 0.814, 0.5]], "relaxed_in": "r²SCAN", "starting_structure": "a calculated one from the Materials Project"}, "ground_state": {"method": "r²SCAN", "program": "dft", "energy_above_hull_meV_per_atom": 0, "magnetic_order": "none"}, "notes_on_the_results": {"notes": ["By Löwdin's projections, Ru's d orbitals hold 7.08 electrons, and dxy + dx²−y² − (dxz + dyz)/2 − dz² is +0.27, with z along the axis of Vzz. These counts move charge from anions to cations, so they compare only between sites with like neighbours, and to about 0.03 electron. A positive imbalance makes Vzz more positive, but uneven p orbitals, which aren't counted, often outweigh it."]}, "run_times": {"this_property": ["r²SCAN single point with electric field gradients, 2 runs (24 atoms): 16 s (360 k-points) and 29 s (756 k-points) on 16 vCPUs (AMD EPYC).", "r²SCAN single point (24 atoms, 360 k-points): 21 s on 16 vCPUs (AMD EPYC).", "Together these used 18 vCPU-minutes."]}}